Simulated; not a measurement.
{"formula": "Li2PbRuF8", "space_group": "C2/m", "property": "magnetic ground state among collinear orders", "method": {"name": "r²SCAN", "program": "dft", "known_error": "On insulators without a U in our tests, it told rightly whether a magnet has a net moment or is an antiferromagnet in 124 of 135, missed measured ordered moments by 0.4 μB on average, and gave an order to 9 of 22 that really have none. Its competing phases and elements may have used any of our builds. Put on one zero, their energies agreed within 0.13 meV per atom in nine of ten, but about one magnetic run in fifty ended in another state."}, "notes": ["The moments are spins alone, and a site's is that within a sphere whose radius is about 0.4 of its atom's shortest bond. That holds only a third to three quarters of a 4d or 5d ion's spin.", "A label such as F1 counts that element's sites, in the structure's order.", "The values with spin–orbit coupling rest on a further run, with no atom moved and the spins started along c. All the others leave it out.", "The magnetic orders were compared without spin–orbit coupling, which is strong on Ru, and can change which is lowest."], "caution": "Some of these results are doubtful; see the notes after them.", "structure": {"cell": {"a": 7.292, "b": 6.198, "c": 7.181, "beta": 97.73}, "sites": [["Li", "4i", 0.4698, 0, 0.7934], ["Pb", "2a", 0, 0, 0], ["Ru", "2c", 0, 0, 0.5], ["F", "4i", 0.2575, 0, 0.5316], ["F", "4i", 0.3277, 0, -0.0038], ["F", "8j", -0.0065, 0.2144, 0.298]], "relaxed_in": "r²SCAN", "starting_structure": "a calculated one from the Alexandria database"}, "values": {"magnetic_order": "antiferromagnetic", "kind_of_order_is_decided_in_this_method": false, "net_moment_μB_per_formula_unit": 0.0, "site_moments_μB": {"Ru": [1.12, -1.12], "F1": [0.14, -0.14]}, "with_spin_orbit": {"sizes_of_spin_moments_μB": {"Ru": 1.12}}, "without_it_on_the_same_k_points": {"sizes_of_spin_moments_μB": {"Ru": 1.12}}, "list_of_orders": [{"order": "the ground state's order (spins opposed in all of the Ru–Ru pairs at 4.79 Å and all at 7.18 Å)", "energy_meV_per_magnetic_atom": -0.8}, {"order": "spins opposed in all of the Ru–Ru pairs at 4.79 Å and none at 7.18 Å", "energy_meV_per_magnetic_atom": -0.8}, {"order": "spins opposed in half of the Ru–Ru pairs at 4.79 Å and all at 7.18 Å", "energy_meV_per_magnetic_atom": -0.4}, {"order": "spins opposed in half of the Ru–Ru pairs at 4.79 Å and none at 7.18 Å", "energy_meV_per_magnetic_atom": -0.4}, {"order": "parallel spins", "energy_meV_per_magnetic_atom": 0}]}, "ground_state": {"method": "r²SCAN", "program": "dft", "energy_above_hull_meV_per_atom": 71}, "notes_on_the_results": {"notes": ["By their coarse meshes of k-points, the list's energies can be several meV off.", "The lowest orders that were compared lie within 1 meV per magnetic atom of each other, so in this method the crystal would order only below about 10 K, if at all, unless other pairs of spins couple more strongly.", "The magnetic order is undecided, since the lowest states are too close to rank with confidence. One of them has a net moment of 2.0 μB per formula unit, and the values are for another. Spins are opposed in all of the Ru–Ru pairs at 4.79 Å and in none at 6.20 Å.", "This is the lowest state found from seven collinear starts. The list's distances and energies, per Ru, are from rougher runs with fewer k-points, on the structure relaxed from parallel spins. With the full k-points, and relaxed only where that promised a gain, this state lies 0.8 meV per Ru below parallel spins. Relaxing this order promised next to no gain, so its structure is the one to which the parallel start relaxed. The gap depends on the order: in r²SCAN and on the same k-points, another state, with a net moment of 2.0 μB per formula unit, has a gap that is 0.23 eV narrower. The list leaves out further states, from 0.0 up.", "Without a U, the gap in r²SCAN of a compound with moments on an open d shell can be several times too narrow."]}}